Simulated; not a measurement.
{"formula": "K4CdAs2", "space_group": "R-3m", "property": "Seebeck coefficient against doping and temperature", "of": {"carriers": "electrons"}, "method": {"name": "Boltzmann equation at a constant relaxation time, on r²SCAN's bands with spin–orbit coupling and without rVV10", "program": "The DFT code and BoltzTraP2 26.3.1", "known_error": "In our only tests with gaps over 1 eV in r²SCAN, on three oxides and TiCoSb, whose gaps reach 2.2 eV, it fell short of all 14 measured coefficients, typically by a third. Our checks add no k-points between the lines that a note describes, so a value can occasionally be off by several times what they show, above all where many bands cross near an edge, as in a supercell."}, "notes": ["Each mass is that of one parabolic band with as many electrons and the same conductivity or Seebeck coefficient. Those are of the electrons alone, and count the undoped crystal's own among them.", "The values without an axis are for grains of all orientations side by side.", "While one sign of carrier conducts, the coefficient depends on how the relaxation time changes with energy, and not on its length. The second set of values has scattering in proportion to the density of states, which in doped crystals missed measurements by more, nearly always falling short, and sometimes had the wrong sign.", "Doping only moves the Fermi level in the static crystal's bands, which is crude at 10²¹ per cm³. Phonon drag and polarons are left out, and whether the crystal can be so doped or so heated isn't calculated."], "caution": "Some of these results are doubtful; see the notes after them.", "structure": {"cell": {"a": 5.74, "c": 27.667}, "sites": [["K", "6c", 0, 0, 0.208], ["K", "6c", 0, 0, 0.391], ["Cd", "3a", 0, 0, 0], ["As", "6c", 0, 0, 0.0895]], "relaxed_in": "r²SCAN+rVV10", "starting_structure": "a measured one from the Crystallography Open Database"}, "values": {"net_doping_per_cm3": [1e+18, 1e+19, 1e+20, 1e+21], "seebeck_coefficient_microvolt_per_K": {"300 K": [-324, -145, -39, null], "600 K": [-416, -224, -78, null], "900 K": [-459, -278, -115, null]}, "seebeck_coefficient_with_scattering_by_density_of_states_microvolt_per_K": {"300 K": [-278, -106, -19, null], "600 K": [-365, -176, -41, null], "900 K": [-408, -223, -63, null]}, "seebeck_coefficient_by_axis_microvolt_per_K": {"a": {"300 K": [-324, -144, -38, null], "600 K": [-414, -223, -76, null], "900 K": [-454, -276, -114, null]}, "c": {"300 K": [-325, -146, -41, null], "600 K": [-417, -226, -80, null], "900 K": [-465, -280, -117, null]}}, "conductivity_over_relaxation_time_1e18_per_ohm_m_s": {"300 K": [0.1, 1.0, 8.7, null], "600 K": [0.098, 0.96, 8.5, null], "900 K": [0.1, 0.91, 8.2, null]}, "conductivity_over_relaxation_time_by_axis_1e18_per_ohm_m_s": {"a": {"300 K": [0.093, 0.9, 7.7, null], "600 K": [0.087, 0.86, 7.5, null], "900 K": [0.09, 0.81, 7.1, null]}, "c": {"300 K": [0.12, 1.2, 11, null], "600 K": [0.12, 1.2, 11, null], "900 K": [0.12, 1.1, 10, null]}}, "undoped_seebeck_coefficient_microvolt_per_K": {"600 K": -745, "900 K": -510}, "undoped_seebeck_coefficient_with_scattering_by_density_of_states_microvolt_per_K": {"600 K": -788, "900 K": -510}, "undoped_seebeck_coefficient_by_axis_microvolt_per_K": {"a": {"600 K": -698, "900 K": -478}, "c": {"600 K": -818, "900 K": -558}}, "undoped_conductivity_over_relaxation_time_1e18_per_ohm_m_s": {"600 K": 0.00074, "900 K": 0.032}, "undoped_conductivity_over_relaxation_time_by_axis_1e18_per_ohm_m_s": {"a": {"600 K": 0.00068, "900 K": 0.029}, "c": {"600 K": 0.00086, "900 K": 0.038}}, "undoped_carriers_of_each_sign_per_cm3": {"600 K": 7200000000000000.0, "900 K": 3.3e+17}, "fermi_level_above_the_conduction_band_bottom_eV": {"300 K": [-0.03, 0.05, 0.27, null], "600 K": [-0.12, 0.02, 0.26, null], "900 K": [-0.22, -0.04, 0.24, null]}, "conductivity_mass_in_electron_masses": {"300 K": [0.27, 0.28, 0.32, null], "600 K": [0.29, 0.29, 0.33, null], "900 K": [0.3, 0.31, 0.34, null]}, "seebeck_mass_in_electron_masses": {"300 K": [0.27, 0.27, 0.28, null], "600 K": [0.27, 0.27, 0.29, null], "900 K": [0.28, 0.28, 0.31, null]}, "highest_power_factor_over_relaxation_time_1e10_W_per_m_K2_s": {"300 K": 2.1, "600 K": 5.8, "900 K": 13}, "doping_at_that_power_factor_per_cm3": {"300 K": 1e+19, "600 K": 3e+19, "900 K": 4e+20}, "seebeck_coefficient_at_that_power_factor_microvolt_per_K": {"300 K": -130, "600 K": -136, "900 K": -76}, "with_a_coefficient_of_at_least_100_microvolt_per_K": {"highest_power_factor_over_relaxation_time_1e10_W_per_m_K2_s": {"900 K": null}, "doping_at_that_power_factor_per_cm3": {"900 K": null}, "seebeck_coefficient_at_that_power_factor_microvolt_per_K": {"900 K": null}}, "gap_of_these_bands_eV": 1.02}, "ground_state": {"method": "r²SCAN+rVV10", "program": "dft", "energy_above_hull_meV_per_atom": 0, "magnetic_order": "none"}, "notes_on_the_results": {"notes": ["The undoped crystal's own electrons and holes change the coefficient by 10 μV/K or more up to 10¹⁸ per cm³ at 900 K, and the second set's often at heavier doping and lower temperature too. Those values hang on the gap, and on giving electrons and holes the same relaxation time. r²SCAN usually makes a gap too narrow. HSE06 gives these bands a gap of 1.28 eV.", "The bands have a gap of 1.02 eV, against a gap of 1.02 eV without spin–orbit coupling.", "Within 0.3 eV of their bottom, the conduction bands have minima at Γ (one valley).", "The sums count the calculated bands' states within 1.2 eV of the band edges, with BoltzTraP2's limit on the Fermi function's argument (fd._FD_XMAX) set to 60. For the second set, our script finds the mean squared velocity at each energy in bins of 0.005 meV, on up to eight randomly shifted k-meshes.", "BoltzTraP2 interpolated the bands from 271 k-points that symmetry leaves distinct, and misses further points near the edges by about 1 meV. The crystal's lattice planes lie up to 9.2 Å apart, so each k-point near a band edge was put on a line of 16 across the zone, at right angles to those planes. As a check, the sums were repeated with lines of half as many, and with a Fourier series that is smoother from one line to the next, each time with other random shifts. That changes the given tables of Seebeck coefficients and conductivities by 2% or less, with a coefficient's size taken as at least 86 μV/K and at most 500. Any that it changes by over 5%, or doesn't give, is null, as is an axis's coefficient wherever its conductivity is. So is any mass or power factor that rests on one, or itself changes by over 10%, or whose best doping isn't settled.", "The undoped values hang on the gap, and the coefficient above all on the assumption that electrons and holes have the same relaxation time. At 600 K they hold only for a perfect crystal, since a real one's defects can outnumber so few carriers. At 300 K so few carriers cross the gap that they aren't given.", "A null Seebeck coefficient at one doping is where the Fermi level would lie over 0.5 eV beyond the gap, which wasn't calculated.", "The highest power factor is sought among the dopings of 10¹⁷ to 10²¹ per cm³ that give the coefficient the carriers' own sign, and leave the Fermi level within 0.5 eV of the gap. At 900 K it is still rising at one of those limits. At 900 K its coefficient is under 100 μV/K in size, so the carriers' own conduction of heat would leave a poor thermoelectric.", "The remaining notes are on the crystal's structure and ground state.", "At its size, the gap in r²SCAN+rVV10 is typically 20 to 40% too narrow, by our tests, and can be under half the real one."]}, "run_times": {"this_property": ["r²SCAN single point, 2 runs (7 atoms): 4 s (32 k-points) and 9 s (196 k-points) on 4 vCPUs (AMD EPYC).", "r²SCAN single point with band energies, 2 runs (7 atoms, 32 k-points): 7 s (bands at 19 k-points) and 9 s (bands at 40 k-points) on 4 vCPUs (AMD EPYC).", "r²SCAN+SOC single point with band energies, 3 runs (7 atoms, 32 k-points): from 8 s (bands at 22 k-points) to 14 s (bands at 85 k-points) on 16 vCPUs (AMD EPYC), summing to 31 s.", "r²SCAN+SOC single point with band energies (7 atoms, 32 k-points, bands at 178 k-points): 3.9 min on 4 vCPUs (Intel Xeon).", "BoltzTraP2, band interpolation and Boltzmann transport, 3 runs (7 atoms, 7 bands): from 8 s to 14 s (both of those: 271 irreducible k-points) on 4 vCPUs (AMD EPYC), summing to 32 s.", "BoltzTraP2, band interpolation and search for valleys (7 atoms, 7 bands, 99 irreducible k-points): 2 s on 4 vCPUs (Intel Xeon).", "Together these used 28 vCPU-minutes."]}}